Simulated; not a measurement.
{"series": "Core levels after a step on β-Si₃N₄(0001) with 6.0 NH₂ and 6.0 NH per nm²: TaL₅ binds at N–H and loses L as HL", "what_changes": "the ligand L", "about": "These values are gathered from the members' own records, and the series may have further members that aren't given here. A pair of members is compared in the methods that have both. The methods disagree on it if two put it in opposite orders, each by more than any stated margin, and it's otherwise too close to tell if one is within that margin. Signs are counted likewise. A percentage is null where the mean size is within the margin. Agreement between methods doesn't show that they're right.", "quantities": [{"quantity": "Ta 4f7/2 binding energy from the clean face's vacuum level, in eV", "methods_and_checks": ["Plane-wave PAW DFT in VASP 6.6.1, as the difference of total energies with and without a core hole, corrected on a surface for the hole's periodic images. Each functional takes the same structure, which r²SCAN+rVV10 in our DFT code relaxed, mostly from a learned potential's proposal. Each element's binding energies are tied to one measured line, so the functionals' agreement on their size shows little, and it's their changes between members that test them. The runs have a frozen core, and on our test molecules r²SCAN's 2p shifts of Al, Si, P and S were on average 6 to 7% larger than all-electron PySCF's, by up to 0.6 eV, and some metals' were off by as large a share or more. A small shift whose initial- and final-state parts nearly cancel can be off by a larger one. A member with unlike atoms of an element gives the sort that its note names. Unless the quantity names an element, that atom can be of another element from one member to the next, as the one that binds comes first. Outside metals each face has its own zero, its vacuum level, so a change of binding energy between faces includes that of their potentials, and spectra wouldn't show it as it stands. Members can differ in their site and coverage, and their own records have the known errors."], "members": [{"member": "Cl", "note": "4f7/2 of Ta in Cl4Ta, bonded to 4 Cl, and to N of the surface; its own record has a doubt; its sort is unchecked against measurements", "r²SCAN": 29.37, "HSE06": 29.3, "PBEsol": 28.87}, {"member": "NMe₂", "note": "4f7/2 of Ta in C8H24N4Ta, bonded to 4 N, and to N of the surface; its sort is unchecked against measurements", "r²SCAN": 28.56, "HSE06": 28.53, "PBEsol": 28.06}], "agreement": {"margin": 0.1, "all methods": {"on_each_member's_sign": {"agree": 2, "disagree": 0}, "on_each_pair's_order": {"agree": 1, "disagree": 0}}, "HSE06 against r²SCAN": {"on_each_member's_sign": {"agree": 2, "disagree": 0}, "on_each_pair's_order": {"agree": 1, "disagree": 0}, "mean_difference": -0.05, "mean_absolute_difference_as_percent_of_the_mean_size": 0.2, "mean_absolute_difference_in_changes_between_members_as_percent_of_their_mean_size": 4.9}, "PBEsol against r²SCAN": {"on_each_member's_sign": {"agree": 2, "disagree": 0}, "on_each_pair's_order": {"agree": 1, "disagree": 0}, "mean_difference": -0.5, "mean_absolute_difference_as_percent_of_the_mean_size": 1.7, "mean_absolute_difference_in_changes_between_members_as_percent_of_their_mean_size": 0.0}}}, {"quantity": "shift from the substrate's own line, of a surface atom that the species has changed, in eV", "methods_and_checks": ["Plane-wave PAW DFT in VASP 6.6.1, as the difference of total energies with and without a core hole, corrected on a surface for the hole's periodic images. Each functional takes the same structure, which r²SCAN+rVV10 in our DFT code relaxed, mostly from a learned potential's proposal. Each element's binding energies are tied to one measured line, so the functionals' agreement on their size shows little, and it's their changes between members that test them. The runs have a frozen core, and on our test molecules r²SCAN's 2p shifts of Al, Si, P and S were on average 6 to 7% larger than all-electron PySCF's, by up to 0.6 eV, and some metals' were off by as large a share or more. A small shift whose initial- and final-state parts nearly cancel can be off by a larger one. A member with unlike atoms of an element gives the sort that its note names. Unless the quantity names an element, that atom can be of another element from one member to the next, as the one that binds comes first. Outside metals each face has its own zero, its vacuum level, so a change of binding energy between faces includes that of their potentials, and spectra wouldn't show it as it stands. Members can differ in their site and coverage, and their own records have the known errors."], "members": [{"member": "Cl", "note": "1s of surface N bonded to Si, and to Ta of the species; its own record has a doubt; its sort is unchecked against measurements", "r²SCAN": -0.01, "HSE06": 0.03, "PBEsol": 0.04}, {"member": "NMe₂", "note": "1s of surface N bonded to H and Si, and to Ta of the species; its sort is unchecked against measurements", "r²SCAN": 0.64, "HSE06": 0.67, "PBEsol": 0.58}], "agreement": {"margin": 0.1, "all methods": {"on_each_member's_sign": {"agree": 1, "disagree": 0, "too_close_to_tell": 1}, "on_each_pair's_order": {"agree": 1, "disagree": 0}}, "HSE06 against r²SCAN": {"on_each_member's_sign": {"agree": 1, "disagree": 0, "too_close_to_tell": 1}, "on_each_pair's_order": {"agree": 1, "disagree": 0}, "mean_difference": 0.035, "mean_absolute_difference_as_percent_of_the_mean_size": 10.8, "mean_absolute_difference_in_changes_between_members_as_percent_of_their_mean_size": 1.5}, "PBEsol against r²SCAN": {"on_each_member's_sign": {"agree": 1, "disagree": 0, "too_close_to_tell": 1}, "on_each_pair's_order": {"agree": 1, "disagree": 0}, "mean_difference": -0.005, "mean_absolute_difference_as_percent_of_the_mean_size": 16.9, "mean_absolute_difference_in_changes_between_members_as_percent_of_their_mean_size": 16.9}}}]}